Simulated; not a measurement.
{"formula": "Ce3NiPt2InSn2", "space_group": "Amm2", "property": "Mössbauer parameters", "of": {"nucleus": "119Sn"}, "method": {"name": "r²SCAN", "program": "dft", "known_error": "In our tests its isomer shifts missed 27 measured ones by 0.12 mm/s on average, and its splittings were typically a quarter off, and too large for tin(II)."}, "notes": ["The parameters are for atoms at rest. Velocities are for the γ ray of 23.87 keV. The splitting has the sign of eQVzz, for the excited level's tabulated quadrupole moment Q of −132 mb (Stone, IAEA, INDC(NDS)-0833, 2021).", "The hyperfine field rests on the calculated magnetic order, leaves out its orbital and dipolar parts, and isn't given as a value. At Sb in Pd₂MnSb it was 15% too large (Phys. Rev. C 13, OSTI 7362589).", "The isomer shift is against CaSnO₃ or SnO₂, from the density at the nucleus by a straight line that is fitted to the measured shifts of 27 sites. How well it ranks similar crystals hasn't been tested.", "Spin–orbit coupling is left out, which can move the gradients at and beside Ce, Pt, In and Sn. In our tests it moved some heavy elements' by next to nothing, and Bi's in Bi₂Se₃ by over half.", "The gradients are those of the magnetic state, whose order, uneven filling of the orbitals or slight distortion can give a site a gradient or an asymmetry that the structure's symmetry forbids.", "Where the asymmetry is near 1, the signs and Vzz's axis say little.", "The remaining notes are on the crystal's structure and ground state.", "r²SCAN leaves the 4f electron of trivalent Ce at the Fermi level, which can make an insulator a metal. A partly filled 4f shell has several states in r²SCAN, and a calculation can end in one that is up to 0.1 eV per atom above the lowest.", "r²SCAN can give a metal moments that are too large, or that the real one lacks, and can choose the wrong order."], "caution": "The crystal's structure or ground state is in some doubt; see the notes after the results.", "structure": {"cell": {"a": 4.068, "b": 13.139, "c": 7.582}, "sites": [["Ce", "2a", 0, 0, 0], ["Ce", "4d", 0, 0.2074, 0.3769], ["Ni", "2a", 0, 0, 0.5955], ["Pt", "4e", 0.5, 0.1658, 0.0852], ["In", "2b", 0.5, 0, 0.345], ["Sn", "4e", 0.5, 0.1196, 0.703]], "relaxed_in": "r²SCAN", "starting_structure": "a calculated one from the Open Quantum Materials Database"}, "values": {"sites": {"Sn": {"isomer_shift_mm_per_s": 1.81, "quadrupole_splitting_mm_per_s": -0.89, "Vzz_1e21_V_per_m2": 9.65, "asymmetry": 0.83, "Vzz_axis": "at 49° to its shortest bond (to Ni)", "contact_hyperfine_field_T": null}}}, "ground_state": {"method": "r²SCAN", "program": "dft", "energy_above_hull_meV_per_atom": 0, "magnetic_order": "antiferromagnetic", "kind_of_order_is_decided_in_this_method": false}, "notes_on_the_results": {"notes": ["At Sn, a coarser mesh of k-points changes the quadrupole splitting by 0.06 mm/s.", "At Sn the calculation gives a contact hyperfine field of zero.", "By Löwdin's projections, Sn's valence shell holds 1.37 s and 2.91 p electrons, of which the p orbital along the axis of Vzz holds 0.88 electrons, and the two across it 1.01 each on average. These counts move charge from anions to cations, so they compare only between sites with like neighbours, and to about 0.03 electron. In our tests an imbalance of under 0.2 electron followed the gradient poorly. In a few test crystals an s electron was worth about +3.6 mm/s of shift, and a p electron −0.4.", "The remaining notes are on the crystal's structure and ground state.", "The magnetic order is undecided, since the lowest states are too close to rank with confidence.", "Spin–orbit coupling takes the ground state's density of states at the Fermi level from 0.81 to 1.19 per eV per atom. So large a change may come from a sharp peak, and is then unreliable."]}, "run_times": {"this_property": ["r²SCAN single point with electric field gradients, 2 runs (18 atoms, spin-polarised): 7.2 min (240 k-points) and 16 min (480 k-points) on 16 vCPUs (Intel Xeon).", "r²SCAN single point (18 atoms, 240 k-points, spin-polarised): 6.9 min on 16 vCPUs (Intel Xeon).", "Together these used 7.9 vCPU-hours."]}}